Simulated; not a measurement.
{"formula": "Ba2HfSe4", "space_group": "P2_1/m", "property": "band gap under pressure", "method": {"name": "r²SCAN+rVV10, from cells of slightly less and more volume with the shape and atoms relaxed, at 0 K", "program": "dft", "known_error": "In our tests of r²SCAN on nine mostly stiff crystals without moments, the gap's dE/d ln V was on average 1.0 eV from the measured one and its dE/dP 7 meV per GPa, though a soft crystal's error per GPa can be many times that."}, "notes": ["The slopes leave out spin–orbit coupling, which can change them.", "The remaining notes are on the crystal's structure and ground state.", "The gap in r²SCAN+rVV10 is typically 20 to 30% too narrow, by our tests."], "caution": "The crystal's structure or ground state is in some doubt; see the notes after the results.", "values": {"gap_slope_with_pressure_meV_per_GPa": -76.9, "gap_slope_with_log_volume_eV": 2.22, "least_direct_gap_slope_with_log_volume_eV": 2.22, "hydrostatic_bulk_modulus_GPa": 28.9}, "structure": {"cell": {"a": 7.367, "b": 7.2, "c": 9.176, "beta": 108.83}, "sites": [["Ba", "2e", 0.212, 0.25, 0.0484], ["Ba", "2e", 0.2752, 0.25, 0.5697], ["Hf", "2e", 0.7747, 0.25, 0.2019], ["Se", "2e", 0.5729, 0.25, 0.3737], ["Se", "2e", 0.5978, 0.25, 0.9204], ["Se", "4f", -0.0067, 0.0111, 0.7336]], "relaxed_in": "r²SCAN+rVV10", "starting_structure": "a calculated one from the Alexandria database"}, "ground_state": {"method": "r²SCAN+rVV10", "program": "dft", "energy_above_hull_meV_per_atom": 86, "band_gap_eV": 2.43, "band_gap_with_spin_orbit_eV": 2.41, "magnetic_order": "none"}, "notes_on_the_results": {"notes": ["With 2% less and more volume (steps of 0.02 in ln V), and the shape and atoms relaxed, the pressure changes by +0.61 and −0.55 GPa, which is a bulk modulus of 28.9 GPa. Each 1% of volume changes a by 0.44%, b by 0.44% and c by 0.08%, and the angles too.", "The r²SCAN+rVV10 gap changes by −47 meV when squeezed and by +41 meV when stretched, so dE/d ln V is 2.22 eV and dE/dP is −76.9 meV per GPa.", "The gap stays direct, so the least direct gap has nearly the same slope.", "The remaining notes are on the crystal's structure and ground state.", "Another structure of this formula, one built by analogy with a form of Ba₂HfS₄, in space group I4/mmm, lies 46 meV per atom below the crystal."]}, "run_times": {"this_property": ["r²SCAN+rVV10 relaxation in a fixed cell, 9 runs (14 atoms, 90 k-points): from 31 s (4 steps) to 1.8 min (5 steps) on 16 vCPUs (Intel Xeon), summing to 8.4 min.", "r²SCAN+rVV10 single point with band energies, 3 runs (14 atoms, 24 k-points): from 14 s (bands at 37 k-points) to 21 s (bands at 38 k-points) on 16 vCPUs (Intel Xeon), summing to 51 s.", "Together these used 2.5 vCPU-hours."]}}